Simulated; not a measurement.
{"material": "amorphous Sr₀.₉Mg₀.₁O₁ on GaN", "family": "amorphous insulators on GaN and silicon carbide", "design": {"channel": "GaN", "host": "Sr", "guest": "Mg", "share": 0.1, "nitrogen": 0}, "what": "one periodic stack of amorphous Sr₀.₉Mg₀.₁O₁ and GaN(0001), with two interfaces", "formula": "Ga120Mg5Sr49H18N120O63", "method": "Quenched from the melt with the learned potential PET-MAD, and partly relaxed in r²SCAN with the channel's inner planes held. The barriers use this stack's line-up, HSE06 edges for the channel, and dielectric-dependent PBE0 edges for the vibrating glass. The channel is two mirrored halves, whose backs are capped with hydrogen and face each other across a gap.", "check_against_measurements": {"summary": "Barriers for holes were compared with 18 photoemission values from three groups, mostly of simple oxides on GaN. A change of insulator within one group's values was 0.63 eV off, against 1.03 eV for predicting no change, but among the metal oxides alone it was hardly better than predicting no change. Barriers for electrons failed the same check (1.6 eV off, no better than no change), and oxynitrides, the interface's own dipole and the other properties are unchecked.", "properties": {"barrier for holes": {"bar": "missed, with an error in a change of 0.63 eV, where 0.5 was allowed and predicting no change gives 1.03", "least_change_taken_as_resolved": "0.65 eV"}}, "failed": {"barrier for electrons": "an error in a change of 1.63 eV, against a bar of 0.50 and 1.60 for predicting no change"}}, "known_limit": "Against 12 measured cases on GaN and SiC, ten of this method's conduction edges were within about 0.8 eV, as often high as low. MgO's was about 3 eV too low, and that of an oxide of Al and Ti 1.5 eV too high. So a change in the barrier for electrons between insulators was no better than predicting none.", "caveats": ["By our own rule, a cell is partly crystallised if its cations' strongest Bragg peak is over half a perfect crystal's. Glassy ones have 0.15 to 0.4 of it, and some lie between.", "The hybrid's gaps of these glasses can miss those of real films by about 2 eV either way. Silica's is 9.9 eV against a measured 8.9 (Afanas'ev and Stesmans, 2000), and MgO's barriers on GaN are 2.3 eV for holes and 0.1 for electrons, against a measured 1.2 and 2.8 (Supardan and colleagues, 2019)."], "quench_ps": 13.8, "partly_crystallised": false, "strongest_bragg_peak_of_the_cations": 0.412, "barriers_ev": {"electrons": 0.64, "holes": 0.519}, "r2scan_gap_at_one_k_point_ev": 1.86, "largest_force_left_ev_angstrom": 0.333, "structure_from_learned_potential": {"lattice_angstrom": [[9.567, 5.524, 0.0], [-9.567, 5.524, 0.0], [0.0, 0.0, 51.662]], "sites_fractional": [["Ga", 0.0143, 0.4977, 0.5464], ["Ga", 0.1601, 0.8349, 0.5446], ["Ga", 0.0056, 0.0069, 0.545], ["Ga", 0.189, 0.3401, 0.5417], ["Ga", 0.3348, 0.6749, 0.5353], ["Ga", 0.3332, 0.1682, 0.5322], ["Ga", 0.478, 0.4838, 0.5412], ["Ga", 0.6658, 0.8214, 0.5465], ["Ga", 0.5008, 0.0006, 0.5459], ["Ga", 0.6604, 0.3309, 0.5454], ["Ga", 0.8353, 0.6586, 0.5461], ["Ga", 0.8346, 0.1688, 0.5456], ["N", 0.1657, 0.6717, 0.5307], ["N", 0.3329, 0.9986, 0.5307], ["N", 0.1662, 0.1674, 0.528], ["N", 0.3336, 0.5108, 0.5269], ["N", 0.5066, 0.838, 0.5313], ["N", 0.5016, 0.3338, 0.5282], ["N", 0.6599, 0.6516, 0.5326], ["N", 0.8307, 0.9964, 0.5331], ["N", 0.6655, 0.1663, 0.532], ["N", 0.8394, 0.4928, 0.5329], ["N", 0.9937, 0.8329, 0.5315], ["N", 0.0104, 0.3299, 0.5321], ["Ga", 0.1634, 0.6663, 0.4924], ["Ga", 0.3335, 0.996, 0.4923], ["Ga", 0.1629, 0.166, 0.4908], ["Ga", 0.3332, 0.5, 0.4902], ["Ga", 0.5042, 0.8366, 0.4927], ["Ga", 0.504, 0.3362, 0.4909], ["Ga", 0.6671, 0.6656, 0.4941], ["Ga", 0.8329, 0.9998, 0.4945], ["Ga", 0.667, 0.1672, 0.4941], ["Ga", 0.8344, 0.4991, 0.4945], ["Ga", 0.9982, 0.8332, 0.4938], ["Ga", 0.0004, 0.3327, 0.4939], ["N", 0.0, 0.5, 0.4804], ["N", 0.1667, 0.8333, 0.4804], ["N", 0.0, 0.0, 0.4804], ["N", 0.1667, 0.3333, 0.4804], ["N", 0.3333, 0.6667, 0.4804], ["N", 0.3333, 0.1667, 0.4804], ["N", 0.5, 0.5, 0.4804], ["N", 0.6667, 0.8333, 0.4804], ["N", 0.5, 0.0, 0.4804], ["N", 0.6667, 0.3333, 0.4804], ["N", 0.8333, 0.6667, 0.4804], ["N", 0.8333, 0.1667, 0.4804], ["Ga", 0.0, 0.5, 0.4426], ["Ga", 0.1667, 0.8333, 0.4426], ["Ga", 0.0, 0.0, 0.4426], ["Ga", 0.1667, 0.3333, 0.4426], ["Ga", 0.3333, 0.6667, 0.4426], ["Ga", 0.3333, 0.1667, 0.4426], ["Ga", 0.5, 0.5, 0.4426], ["Ga", 0.6667, 0.8333, 0.4426], ["Ga", 0.5, 0.0, 0.4426], ["Ga", 0.6667, 0.3333, 0.4426], ["Ga", 0.8333, 0.6667, 0.4426], ["Ga", 0.8333, 0.1667, 0.4426], ["N", 0.1667, 0.6667, 0.4302], ["N", 0.3333, 1.0, 0.4302], ["N", 0.1667, 0.1667, 0.4302], ["N", 0.3333, 0.5, 0.4302], ["N", 0.5, 0.8333, 0.4302], ["N", 0.5, 0.3333, 0.4302], ["N", 0.6667, 0.6667, 0.4302], ["N", 0.8333, 1.0, 0.4302], ["N", 0.6667, 0.1667, 0.4302], ["N", 0.8333, 0.5, 0.4302], ["N", 0.0, 0.8333, 0.4302], ["N", 1.0, 0.3333, 0.4302], ["Ga", 0.1667, 0.6667, 0.3923], ["Ga", 0.3333, 1.0, 0.3923], ["Ga", 0.1667, 0.1667, 0.3923], ["Ga", 0.3333, 0.5, 0.3923], ["Ga", 0.5, 0.8333, 0.3923], ["Ga", 0.5, 0.3333, 0.3923], ["Ga", 0.6667, 0.6667, 0.3923], ["Ga", 0.8333, 1.0, 0.3923], ["Ga", 0.6667, 0.1667, 0.3923], ["Ga", 0.8333, 0.5, 0.3923], ["Ga", 0.0, 0.8333, 0.3923], ["Ga", 1.0, 0.3333, 0.3923], ["N", 0.0, 0.5, 0.3799], ["N", 0.1667, 0.8333, 0.3799], ["N", 0.0, 0.0, 0.3799], ["N", 0.1667, 0.3333, 0.3799], ["N", 0.3333, 0.6667, 0.3799], ["N", 0.3333, 0.1667, 0.3799], ["N", 0.5, 0.5, 0.3799], ["N", 0.6667, 0.8333, 0.3799], ["N", 0.5, 0.0, 0.3799], ["N", 0.6667, 0.3333, 0.3799], ["N", 0.8333, 0.6667, 0.3799], ["N", 0.8333, 0.1667, 0.3799], ["Ga", 0.0, 0.5, 0.342], ["Ga", 0.1667, 0.8333, 0.342], ["Ga", 0.0, 0.0, 0.342], ["Ga", 0.1667, 0.3333, 0.342], ["Ga", 0.3333, 0.6667, 0.342], ["Ga", 0.3333, 0.1667, 0.342], ["Ga", 0.5, 0.5, 0.342], ["Ga", 0.6667, 0.8333, 0.342], ["Ga", 0.5, 0.0, 0.342], ["Ga", 0.6667, 0.3333, 0.342], ["Ga", 0.8333, 0.6667, 0.342], ["Ga", 0.8333, 0.1667, 0.342], ["N", 0.1667, 0.6667, 0.3296], ["N", 0.3333, 1.0, 0.3296], ["N", 0.1667, 0.1667, 0.3296], ["N", 0.3333, 0.5, 0.3296], ["N", 0.5, 0.8333, 0.3296], ["N", 0.5, 0.3333, 0.3296], ["N", 0.6667, 0.6667, 0.3296], ["N", 0.8333, 1.0, 0.3296], ["N", 0.6667, 0.1667, 0.3296], ["N", 0.8333, 0.5, 0.3296], ["N", 0.0, 0.8333, 0.3296], ["N", 1.0, 0.3333, 0.3296], ["H", 0.3333, 1.0, 0.3099], ["H", 0.1667, 0.1667, 0.3099], ["H", 0.3333, 0.5, 0.3099], ["H", 0.5, 0.8333, 0.3099], ["H", 0.6667, 0.6667, 0.3099], ["H", 0.6667, 0.1667, 0.3099], ["H", 0.8333, 0.5, 0.3099], ["H", 0.0, 0.8333, 0.3099], ["H", 1.0, 0.3333, 0.3099], ["Ga", 0.9909, 0.4803, 0.9971], ["Ga", 0.1689, 0.8318, 0.0072], ["Ga", 0.9965, 0.0026, 0.9991], ["Ga", 0.1814, 0.3339, 0.999], ["Ga", 0.325, 0.6655, 0.998], ["Ga", 0.3291, 0.1623, 0.9956], ["Ga", 0.5099, 0.5182, 0.0008], ["Ga", 0.6543, 0.8085, 0.0003], ["Ga", 0.518, 0.997, 0.999], ["Ga", 0.6602, 0.34, 0.9976], ["Ga", 0.8529, 0.6639, 0.9992], ["Ga", 0.8337, 0.167, 0.0069], ["N", 0.1549, 0.656, 0.0124], ["N", 0.3441, 0.9995, 0.0103], ["N", 0.1674, 0.1614, 0.0121], ["N", 0.3376, 0.5076, 0.0124], ["N", 0.497, 0.8242, 0.0125], ["N", 0.4906, 0.3347, 0.0108], ["N", 0.6862, 0.6651, 0.0143], ["N", 0.8214, 0.9897, 0.0118], ["N", 0.668, 0.1743, 0.0126], ["N", 0.8334, 0.4909, 0.0121], ["N", 0.0054, 0.8408, 0.0131], ["N", 0.0094, 0.3271, 0.0133], ["Ga", 0.1651, 0.6627, 0.0505], ["Ga", 0.337, 0.0031, 0.0499], ["Ga", 0.1674, 0.1663, 0.0496], ["Ga", 0.3339, 0.5011, 0.05], ["Ga", 0.4992, 0.8317, 0.0501], ["Ga", 0.4984, 0.3334, 0.0491], ["Ga", 0.6691, 0.666, 0.0511], ["Ga", 0.8319, 0.9968, 0.0506], ["Ga", 0.6653, 0.1686, 0.0507], ["Ga", 0.8332, 0.4984, 0.0496], ["Ga", 0.9983, 0.8339, 0.051], ["Ga", 0.0034, 0.335, 0.0508], ["N", 0.0, 0.5, 0.0627], ["N", 0.1667, 0.8333, 0.0627], ["N", 0.0, 0.0, 0.0627], ["N", 0.1667, 0.3333, 0.0627], ["N", 0.3333, 0.6667, 0.0627], ["N", 0.3333, 0.1667, 0.0627], ["N", 0.5, 0.5, 0.0627], ["N", 0.6667, 0.8333, 0.0627], ["N", 0.5, 0.0, 0.0627], ["N", 0.6667, 0.3333, 0.0627], ["N", 0.8333, 0.6667, 0.0627], ["N", 0.8333, 0.1667, 0.0627], ["Ga", 0.0, 0.5, 0.1005], ["Ga", 0.1667, 0.8333, 0.1005], ["Ga", 0.0, 0.0, 0.1005], ["Ga", 0.1667, 0.3333, 0.1005], ["Ga", 0.3333, 0.6667, 0.1005], ["Ga", 0.3333, 0.1667, 0.1005], ["Ga", 0.5, 0.5, 0.1005], ["Ga", 0.6667, 0.8333, 0.1005], ["Ga", 0.5, 0.0, 0.1005], ["Ga", 0.6667, 0.3333, 0.1005], ["Ga", 0.8333, 0.6667, 0.1005], ["Ga", 0.8333, 0.1667, 0.1005], ["N", 0.1667, 0.6667, 0.1129], ["N", 0.3333, 1.0, 0.1129], ["N", 0.1667, 0.1667, 0.1129], ["N", 0.3333, 0.5, 0.1129], ["N", 0.5, 0.8333, 0.1129], ["N", 0.5, 0.3333, 0.1129], ["N", 0.6667, 0.6667, 0.1129], ["N", 0.8333, 1.0, 0.1129], ["N", 0.6667, 0.1667, 0.1129], ["N", 0.8333, 0.5, 0.1129], ["N", 0.0, 0.8333, 0.1129], ["N", 1.0, 0.3333, 0.1129], ["Ga", 0.1667, 0.6667, 0.1508], ["Ga", 0.3333, 1.0, 0.1508], ["Ga", 0.1667, 0.1667, 0.1508], ["Ga", 0.3333, 0.5, 0.1508], ["Ga", 0.5, 0.8333, 0.1508], ["Ga", 0.5, 0.3333, 0.1508], ["Ga", 0.6667, 0.6667, 0.1508], ["Ga", 0.8333, 1.0, 0.1508], ["Ga", 0.6667, 0.1667, 0.1508], ["Ga", 0.8333, 0.5, 0.1508], ["Ga", 0.0, 0.8333, 0.1508], ["Ga", 1.0, 0.3333, 0.1508], ["N", 0.0, 0.5, 0.1632], ["N", 0.1667, 0.8333, 0.1632], ["N", 0.0, 0.0, 0.1632], ["N", 0.1667, 0.3333, 0.1632], ["N", 0.3333, 0.6667, 0.1632], ["N", 0.3333, 0.1667, 0.1632], ["N", 0.5, 0.5, 0.1632], ["N", 0.6667, 0.8333, 0.1632], ["N", 0.5, 0.0, 0.1632], ["N", 0.6667, 0.3333, 0.1632], ["N", 0.8333, 0.6667, 0.1632], ["N", 0.8333, 0.1667, 0.1632], ["Ga", 0.0, 0.5, 0.2011], ["Ga", 0.1667, 0.8333, 0.2011], ["Ga", 0.0, 0.0, 0.2011], ["Ga", 0.1667, 0.3333, 0.2011], ["Ga", 0.3333, 0.6667, 0.2011], ["Ga", 0.3333, 0.1667, 0.2011], ["Ga", 0.5, 0.5, 0.2011], ["Ga", 0.6667, 0.8333, 0.2011], ["Ga", 0.5, 0.0, 0.2011], ["Ga", 0.6667, 0.3333, 0.2011], ["Ga", 0.8333, 0.6667, 0.2011], ["Ga", 0.8333, 0.1667, 0.2011], ["N", 0.1667, 0.6667, 0.2135], ["N", 0.3333, 1.0, 0.2135], ["N", 0.1667, 0.1667, 0.2135], ["N", 0.3333, 0.5, 0.2135], ["N", 0.5, 0.8333, 0.2135], ["N", 0.5, 0.3333, 0.2135], ["N", 0.6667, 0.6667, 0.2135], ["N", 0.8333, 1.0, 0.2135], ["N", 0.6667, 0.1667, 0.2135], ["N", 0.8333, 0.5, 0.2135], ["N", 0.0, 0.8333, 0.2135], ["N", 1.0, 0.3333, 0.2135], ["H", 0.3333, 1.0, 0.2332], ["H", 0.1667, 0.1667, 0.2332], ["H", 0.3333, 0.5, 0.2332], ["H", 0.5, 0.8333, 0.2332], ["H", 0.6667, 0.6667, 0.2332], ["H", 0.6667, 0.1667, 0.2332], ["H", 0.8333, 0.5, 0.2332], ["H", 0.0, 0.8333, 0.2332], ["H", 1.0, 0.3333, 0.2332], ["Sr", 0.5003, 0.8001, 0.9383], ["Sr", 0.8334, 0.0389, 0.8174], ["O", 0.4991, 0.8163, 0.8568], ["Sr", 0.2469, 0.7424, 0.6068], ["O", 0.0847, 0.6187, 0.6424], ["O", 0.4626, 0.679, 0.7462], ["O", 0.745, 0.9535, 0.6917], ["O", 0.7255, 0.9107, 0.913], ["Sr", 0.3431, 0.1427, 0.7175], ["Sr", 0.9424, 0.0069, 0.8886], ["O", 0.2767, 0.3291, 0.7421], ["O", 0.4559, 0.8084, 0.6391], ["O", 0.424, 0.9982, 0.693], ["O", 0.2469, 0.9902, 0.632], ["O", 0.4758, 0.2461, 0.804], ["Sr", 0.1907, 0.1413, 0.6577], ["Sr", 0.9448, 0.6857, 0.8845], ["O", 0.8666, 0.9798, 0.632], ["O", 0.9718, 0.0768, 0.7702], ["O", 0.0712, 0.5958, 0.91], ["Mg", 0.0742, 0.92, 0.8414], ["O", 0.7758, 0.7102, 0.7417], ["O", 0.0837, 0.2216, 0.916], ["Sr", 0.8401, 0.1369, 0.9421], ["Sr", 0.4156, 0.3141, 0.8424], ["O", 0.2449, 0.6597, 0.6982], ["O", 0.5024, 0.5925, 0.6813], ["O", 0.7149, 0.5896, 0.9122], ["O", 0.8797, 0.8324, 0.8569], ["O", 0.1656, 0.1245, 0.855], ["Sr", 0.999, 0.8792, 0.7663], ["O", 0.9336, 0.3446, 0.706], ["Sr", 0.1088, 0.3065, 0.8721], ["O", 0.837, 0.643, 0.5812], ["Sr", 0.3237, 0.8316, 0.7527], ["Sr", 0.2815, 0.0321, 0.8874], ["O", 0.4973, 0.1526, 0.8602], ["O", 0.3044, 0.7379, 0.7974], ["O", 0.0924, 0.0426, 0.7], ["O", 0.7475, 0.246, 0.6438], ["O", 0.4322, 0.2668, 0.6702], ["Sr", 0.069, 0.2665, 0.5988], ["O", 0.9603, 0.6479, 0.7], ["O", 0.241, 0.3435, 0.9654], ["O", 0.3808, 0.9134, 0.9141], ["O", 0.5795, 0.0035, 0.7435], ["Sr", 0.8318, 0.5211, 0.7419], ["O", 0.2886, 0.6839, 0.9642], ["Mg", 0.0678, 0.5504, 0.7143], ["Sr", 0.3307, 0.0912, 0.5903], ["Sr", 0.4707, 0.6863, 0.8181], ["O", 0.6253, 0.3589, 0.9635], ["O", 0.0654, 0.0644, 0.5782], ["O", 0.8355, 0.1932, 0.5807], ["Sr", 0.7002, 0.2975, 0.8309], ["Sr", 0.5131, 0.1309, 0.9411], ["Sr", 0.9723, 0.8605, 0.6057], ["O", 0.1808, 0.8398, 0.8579], ["Sr", 0.8286, 0.4586, 0.9344], ["Sr", 0.186, 0.8113, 0.6749], ["Sr", 0.2626, 0.5511, 0.6596], ["Sr", 0.6179, 0.6917, 0.8806], ["O", 0.1331, 0.3113, 0.6435], ["Sr", 0.5972, 0.1857, 0.7722], ["Sr", 0.0374, 0.1947, 0.7275], ["O", 0.8824, 0.1664, 0.8589], ["O", 0.6532, 0.0879, 0.8098], ["O", 0.6401, 0.5448, 0.8377], ["O", 0.6103, 0.3335, 0.5793], ["O", 0.5987, 0.3266, 0.7332], ["O", 0.0684, 0.5006, 0.5801], ["O", 0.3347, 0.3791, 0.5684], ["O", 0.7233, 0.2229, 0.9171], ["Sr", 0.8762, 0.8238, 0.7008], ["O", 0.9721, 0.0237, 0.9647], ["Sr", 0.4977, 0.467, 0.9382], ["Sr", 0.6709, 0.1644, 0.7094], ["O", 0.1619, 0.8543, 0.5791], ["Sr", 0.6859, 0.8699, 0.759], ["Mg", 0.8014, 0.7267, 0.8257], ["O", 0.5962, 0.0086, 0.9668], ["Sr", 0.894, 0.1615, 0.6622], ["O", 0.9248, 0.6783, 0.9665], ["Mg", 0.1486, 0.157, 0.9475], ["Sr", 0.1582, 0.7932, 0.9419], ["Sr", 0.867, 0.489, 0.6637], ["Sr", 0.4912, 0.814, 0.7031], ["Sr", 0.6016, 0.4993, 0.7908], ["O", 0.2557, 0.0064, 0.7587], ["O", 0.0843, 0.5951, 0.7527], ["Sr", 0.4893, 0.0929, 0.651], ["Sr", 0.6457, 0.0589, 0.8817], ["Sr", 0.253, 0.2015, 0.7822], ["O", 0.9563, 0.3939, 0.9652], ["Sr", 0.5045, 0.5106, 0.7246], ["Sr", 0.6088, 0.5497, 0.5964], ["Sr", 0.8333, 0.4011, 0.6009], ["Mg", 0.5366, 0.4595, 0.6633], ["Sr", 0.1673, 0.4695, 0.9366], ["O", 0.3921, 0.5764, 0.9077], ["Sr", 0.2918, 0.7214, 0.8835], ["Sr", 0.656, 0.7878, 0.6516], ["O", 0.6431, 0.7834, 0.581], ["O", 0.047, 0.8868, 0.9125], ["Sr", 0.2587, 0.5149, 0.7672], ["O", 0.2962, 0.1152, 0.9605], ["O", 0.5738, 0.6658, 0.9707], ["O", 0.7962, 0.4514, 0.7907], ["O", 0.3464, 0.4369, 0.805], ["O", 0.9956, 0.8067, 0.8098], ["Sr", 0.4105, 0.956, 0.8272], ["Sr", 0.8329, 0.7965, 0.941], ["Sr", 0.0493, 0.6263, 0.7994], ["O", 0.6919, 0.5681, 0.6406], ["O", 0.4715, 0.9813, 0.5807], ["O", 0.7053, 0.787, 0.8017], ["Sr", 0.6663, 0.9838, 0.6037]]}, "structure_after_r2scan": {"lattice_angstrom": [[9.567, 5.524, 0.0], [-9.567, 5.524, 0.0], [0.0, 0.0, 51.662]], "sites_fractional": [["Ga", 0.0131, 0.4978, 0.5465], ["Ga", 0.1591, 0.8344, 0.5445], ["Ga", 0.0047, 0.0062, 0.5452], ["Ga", 0.1882, 0.3401, 0.5416], ["Ga", 0.3345, 0.6743, 0.5359], ["Ga", 0.3333, 0.1691, 0.533], ["Ga", 0.4785, 0.4844, 0.5414], ["Ga", 0.6646, 0.8217, 0.5462], ["Ga", 0.5, 0.0014, 0.5458], ["Ga", 0.6608, 0.3318, 0.5455], ["Ga", 0.8348, 0.6594, 0.5462], ["Ga", 0.8335, 0.1684, 0.5457], ["N", 0.1656, 0.6712, 0.5308], ["N", 0.3321, 0.999, 0.5307], ["N", 0.166, 0.1673, 0.5282], ["N", 0.3335, 0.5105, 0.5271], ["N", 0.5055, 0.8382, 0.5312], ["N", 0.5015, 0.3344, 0.5284], ["N", 0.6596, 0.6522, 0.5325], ["N", 0.8307, 0.9966, 0.533], ["N", 0.6654, 0.1672, 0.5319], ["N", 0.8393, 0.4939, 0.5329], ["N", 0.9933, 0.833, 0.5314], ["N", 0.0097, 0.3301, 0.5321], ["Ga", 0.1636, 0.6664, 0.4926], ["Ga", 0.3334, 0.9965, 0.4924], ["Ga", 0.1631, 0.1659, 0.4911], ["Ga", 0.3333, 0.5002, 0.4904], ["Ga", 0.5039, 0.8365, 0.4929], ["Ga", 0.5038, 0.3361, 0.4911], ["Ga", 0.667, 0.6655, 0.4942], ["Ga", 0.8329, 0.9999, 0.4946], ["Ga", 0.667, 0.1673, 0.4941], ["Ga", 0.8344, 0.4993, 0.4946], ["Ga", 0.998, 0.8332, 0.4939], ["Ga", 0.0004, 0.3327, 0.494], ["N", 0.0, 0.5, 0.4804], ["N", 0.1667, 0.8333, 0.4804], ["N", 0.0, 0.0, 0.4804], ["N", 0.1667, 0.3333, 0.4804], ["N", 0.3333, 0.6667, 0.4804], ["N", 0.3333, 0.1667, 0.4804], ["N", 0.5, 0.5, 0.4804], ["N", 0.6667, 0.8333, 0.4804], ["N", 0.5, 0.0, 0.4804], ["N", 0.6667, 0.3333, 0.4804], ["N", 0.8333, 0.6667, 0.4804], ["N", 0.8333, 0.1667, 0.4804], ["Ga", 0.0, 0.5, 0.4426], ["Ga", 0.1667, 0.8333, 0.4426], ["Ga", 0.0, 0.0, 0.4426], ["Ga", 0.1667, 0.3333, 0.4426], ["Ga", 0.3333, 0.6667, 0.4426], ["Ga", 0.3333, 0.1667, 0.4426], ["Ga", 0.5, 0.5, 0.4426], ["Ga", 0.6667, 0.8333, 0.4426], ["Ga", 0.5, 0.0, 0.4426], ["Ga", 0.6667, 0.3333, 0.4426], ["Ga", 0.8333, 0.6667, 0.4426], ["Ga", 0.8333, 0.1667, 0.4426], ["N", 0.1667, 0.6667, 0.4302], ["N", 0.3333, 1.0, 0.4302], ["N", 0.1667, 0.1667, 0.4302], ["N", 0.3333, 0.5, 0.4302], ["N", 0.5, 0.8333, 0.4302], ["N", 0.5, 0.3333, 0.4302], ["N", 0.6667, 0.6667, 0.4302], ["N", 0.8333, 1.0, 0.4302], ["N", 0.6667, 0.1667, 0.4302], ["N", 0.8333, 0.5, 0.4302], ["N", 0.0, 0.8333, 0.4302], ["N", 1.0, 0.3333, 0.4302], ["Ga", 0.1667, 0.6667, 0.3923], ["Ga", 0.3333, 1.0, 0.3923], ["Ga", 0.1667, 0.1667, 0.3923], ["Ga", 0.3333, 0.5, 0.3923], ["Ga", 0.5, 0.8333, 0.3923], ["Ga", 0.5, 0.3333, 0.3923], ["Ga", 0.6667, 0.6667, 0.3923], ["Ga", 0.8333, 1.0, 0.3923], ["Ga", 0.6667, 0.1667, 0.3923], ["Ga", 0.8333, 0.5, 0.3923], ["Ga", 0.0, 0.8333, 0.3923], ["Ga", 1.0, 0.3333, 0.3923], ["N", 0.0, 0.5, 0.3799], ["N", 0.1667, 0.8333, 0.3799], ["N", 0.0, 0.0, 0.3799], ["N", 0.1667, 0.3333, 0.3799], ["N", 0.3333, 0.6667, 0.3799], ["N", 0.3333, 0.1667, 0.3799], ["N", 0.5, 0.5, 0.3799], ["N", 0.6667, 0.8333, 0.3799], ["N", 0.5, 0.0, 0.3799], ["N", 0.6667, 0.3333, 0.3799], ["N", 0.8333, 0.6667, 0.3799], ["N", 0.8333, 0.1667, 0.3799], ["Ga", 0.0, 0.5, 0.342], ["Ga", 0.1667, 0.8333, 0.342], ["Ga", 0.0, 0.0, 0.342], ["Ga", 0.1667, 0.3333, 0.342], ["Ga", 0.3333, 0.6667, 0.342], ["Ga", 0.3333, 0.1667, 0.342], ["Ga", 0.5, 0.5, 0.342], ["Ga", 0.6667, 0.8333, 0.342], ["Ga", 0.5, 0.0, 0.342], ["Ga", 0.6667, 0.3333, 0.342], ["Ga", 0.8333, 0.6667, 0.342], ["Ga", 0.8333, 0.1667, 0.342], ["N", 0.1667, 0.6667, 0.3296], ["N", 0.3333, 1.0, 0.3296], ["N", 0.1667, 0.1667, 0.3296], ["N", 0.3333, 0.5, 0.3296], ["N", 0.5, 0.8333, 0.3296], ["N", 0.5, 0.3333, 0.3296], ["N", 0.6667, 0.6667, 0.3296], ["N", 0.8333, 1.0, 0.3296], ["N", 0.6667, 0.1667, 0.3296], ["N", 0.8333, 0.5, 0.3296], ["N", 0.0, 0.8333, 0.3296], ["N", 1.0, 0.3333, 0.3296], ["H", 0.3333, 1.0, 0.3099], ["H", 0.1667, 0.1667, 0.3099], ["H", 0.3333, 0.5, 0.3099], ["H", 0.5, 0.8333, 0.3099], ["H", 0.6667, 0.6667, 0.3099], ["H", 0.6667, 0.1667, 0.3099], ["H", 0.8333, 0.5, 0.3099], ["H", 0.0, 0.8333, 0.3099], ["H", 1.0, 0.3333, 0.3099], ["Ga", 0.9919, 0.4862, 0.997], ["Ga", 0.1633, 0.8313, 0.0063], ["Ga", 0.9978, 0.0116, 0.9987], ["Ga", 0.1792, 0.3385, 0.998], ["Ga", 0.3287, 0.6749, 0.9974], ["Ga", 0.3239, 0.1599, 0.9963], ["Ga", 0.5006, 0.5005, 0.0059], ["Ga", 0.6572, 0.8188, 0.9984], ["Ga", 0.5156, 0.0046, 0.9988], ["Ga", 0.6621, 0.3455, 0.9979], ["Ga", 0.8482, 0.6698, 0.998], ["Ga", 0.8316, 0.1682, 0.0058], ["N", 0.156, 0.659, 0.0123], ["N", 0.3389, 0.9991, 0.0106], ["N", 0.1679, 0.1686, 0.0122], ["N", 0.337, 0.5114, 0.0123], ["N", 0.4994, 0.8324, 0.0121], ["N", 0.4885, 0.3259, 0.0125], ["N", 0.6754, 0.663, 0.0127], ["N", 0.8224, 0.9936, 0.0121], ["N", 0.6693, 0.1799, 0.0129], ["N", 0.8347, 0.4994, 0.0118], ["N", 0.0023, 0.8453, 0.0129], ["N", 0.0073, 0.3301, 0.0126], ["Ga", 0.1651, 0.6634, 0.0502], ["Ga", 0.3362, 0.0023, 0.0497], ["Ga", 0.1673, 0.1672, 0.0495], ["Ga", 0.3322, 0.5016, 0.0502], ["Ga", 0.4998, 0.8328, 0.0495], ["Ga", 0.4984, 0.3306, 0.0503], ["Ga", 0.6697, 0.6677, 0.0504], ["Ga", 0.8318, 0.9975, 0.0503], ["Ga", 0.6657, 0.1689, 0.0505], ["Ga", 0.8337, 0.4998, 0.0493], ["Ga", 0.9983, 0.8349, 0.0506], ["Ga", 0.0029, 0.3348, 0.0503], ["N", 0.0, 0.5, 0.0627], ["N", 0.1667, 0.8333, 0.0627], ["N", 0.0, 0.0, 0.0627], ["N", 0.1667, 0.3333, 0.0627], ["N", 0.3333, 0.6667, 0.0627], ["N", 0.3333, 0.1667, 0.0627], ["N", 0.5, 0.5, 0.0627], ["N", 0.6667, 0.8333, 0.0627], ["N", 0.5, 0.0, 0.0627], ["N", 0.6667, 0.3333, 0.0627], ["N", 0.8333, 0.6667, 0.0627], ["N", 0.8333, 0.1667, 0.0627], ["Ga", 0.0, 0.5, 0.1005], ["Ga", 0.1667, 0.8333, 0.1005], ["Ga", 0.0, 0.0, 0.1005], ["Ga", 0.1667, 0.3333, 0.1005], ["Ga", 0.3333, 0.6667, 0.1005], ["Ga", 0.3333, 0.1667, 0.1005], ["Ga", 0.5, 0.5, 0.1005], ["Ga", 0.6667, 0.8333, 0.1005], ["Ga", 0.5, 0.0, 0.1005], ["Ga", 0.6667, 0.3333, 0.1005], ["Ga", 0.8333, 0.6667, 0.1005], ["Ga", 0.8333, 0.1667, 0.1005], ["N", 0.1667, 0.6667, 0.1129], ["N", 0.3333, 1.0, 0.1129], ["N", 0.1667, 0.1667, 0.1129], ["N", 0.3333, 0.5, 0.1129], ["N", 0.5, 0.8333, 0.1129], ["N", 0.5, 0.3333, 0.1129], ["N", 0.6667, 0.6667, 0.1129], ["N", 0.8333, 1.0, 0.1129], ["N", 0.6667, 0.1667, 0.1129], ["N", 0.8333, 0.5, 0.1129], ["N", 0.0, 0.8333, 0.1129], ["N", 1.0, 0.3333, 0.1129], ["Ga", 0.1667, 0.6667, 0.1508], ["Ga", 0.3333, 1.0, 0.1508], ["Ga", 0.1667, 0.1667, 0.1508], ["Ga", 0.3333, 0.5, 0.1508], ["Ga", 0.5, 0.8333, 0.1508], ["Ga", 0.5, 0.3333, 0.1508], ["Ga", 0.6667, 0.6667, 0.1508], ["Ga", 0.8333, 1.0, 0.1508], ["Ga", 0.6667, 0.1667, 0.1508], ["Ga", 0.8333, 0.5, 0.1508], ["Ga", 0.0, 0.8333, 0.1508], ["Ga", 1.0, 0.3333, 0.1508], ["N", 0.0, 0.5, 0.1632], ["N", 0.1667, 0.8333, 0.1632], ["N", 0.0, 0.0, 0.1632], ["N", 0.1667, 0.3333, 0.1632], ["N", 0.3333, 0.6667, 0.1632], ["N", 0.3333, 0.1667, 0.1632], ["N", 0.5, 0.5, 0.1632], ["N", 0.6667, 0.8333, 0.1632], ["N", 0.5, 0.0, 0.1632], ["N", 0.6667, 0.3333, 0.1632], ["N", 0.8333, 0.6667, 0.1632], ["N", 0.8333, 0.1667, 0.1632], ["Ga", 0.0, 0.5, 0.2011], ["Ga", 0.1667, 0.8333, 0.2011], ["Ga", 0.0, 0.0, 0.2011], ["Ga", 0.1667, 0.3333, 0.2011], ["Ga", 0.3333, 0.6667, 0.2011], ["Ga", 0.3333, 0.1667, 0.2011], ["Ga", 0.5, 0.5, 0.2011], ["Ga", 0.6667, 0.8333, 0.2011], ["Ga", 0.5, 0.0, 0.2011], ["Ga", 0.6667, 0.3333, 0.2011], ["Ga", 0.8333, 0.6667, 0.2011], ["Ga", 0.8333, 0.1667, 0.2011], ["N", 0.1667, 0.6667, 0.2135], ["N", 0.3333, 1.0, 0.2135], ["N", 0.1667, 0.1667, 0.2135], ["N", 0.3333, 0.5, 0.2135], ["N", 0.5, 0.8333, 0.2135], ["N", 0.5, 0.3333, 0.2135], ["N", 0.6667, 0.6667, 0.2135], ["N", 0.8333, 1.0, 0.2135], ["N", 0.6667, 0.1667, 0.2135], ["N", 0.8333, 0.5, 0.2135], ["N", 0.0, 0.8333, 0.2135], ["N", 1.0, 0.3333, 0.2135], ["H", 0.3333, 1.0, 0.2332], ["H", 0.1667, 0.1667, 0.2332], ["H", 0.3333, 0.5, 0.2332], ["H", 0.5, 0.8333, 0.2332], ["H", 0.6667, 0.6667, 0.2332], ["H", 0.6667, 0.1667, 0.2332], ["H", 0.8333, 0.5, 0.2332], ["H", 0.0, 0.8333, 0.2332], ["H", 1.0, 0.3333, 0.2332], ["Sr", 0.5107, 0.8396, 0.937], ["Sr", 0.8113, 0.0592, 0.8131], ["O", 0.4935, 0.8407, 0.8563], ["Sr", 0.2354, 0.7363, 0.6071], ["O", 0.0659, 0.6118, 0.6416], ["O", 0.4411, 0.6782, 0.7483], ["O", 0.7208, 0.9459, 0.6916], ["O", 0.7344, 0.9495, 0.9105], ["Sr", 0.3264, 0.1443, 0.7173], ["Sr", 0.9497, 0.0434, 0.8862], ["O", 0.2595, 0.337, 0.7454], ["O", 0.443, 0.807, 0.6378], ["O", 0.4009, 0.9943, 0.6927], ["O", 0.2278, 0.982, 0.6319], ["O", 0.4661, 0.2872, 0.8018], ["Sr", 0.1739, 0.1362, 0.6575], ["Sr", 0.9468, 0.7131, 0.8851], ["O", 0.8528, 0.9697, 0.6332], ["O", 0.9532, 0.0819, 0.7693], ["O", 0.0756, 0.6286, 0.9112], ["Mg", 0.0636, 0.9322, 0.8403], ["O", 0.7578, 0.7103, 0.7429], ["O", 0.0925, 0.2484, 0.9138], ["Sr", 0.8483, 0.1677, 0.9403], ["Sr", 0.412, 0.3379, 0.8424], ["O", 0.2258, 0.6562, 0.6972], ["O", 0.4786, 0.5836, 0.6816], ["O", 0.7222, 0.6224, 0.9124], ["O", 0.8731, 0.8493, 0.8574], ["O", 0.1588, 0.1357, 0.8516], ["Sr", 0.9873, 0.8881, 0.7658], ["O", 0.9162, 0.3483, 0.7053], ["Sr", 0.1142, 0.3297, 0.8582], ["O", 0.8348, 0.6458, 0.5812], ["Sr", 0.3035, 0.8301, 0.7539], ["Sr", 0.2789, 0.0545, 0.8856], ["O", 0.4928, 0.1731, 0.8584], ["O", 0.2892, 0.7449, 0.7981], ["O", 0.0755, 0.0496, 0.7005], ["O", 0.7336, 0.2384, 0.6432], ["O", 0.4143, 0.26, 0.6689], ["Sr", 0.0664, 0.2679, 0.5985], ["O", 0.9468, 0.6519, 0.7], ["O", 0.2454, 0.3616, 0.9647], ["O", 0.3824, 0.9456, 0.9133], ["O", 0.5527, 0.9998, 0.7423], ["Sr", 0.8142, 0.5193, 0.7427], ["O", 0.2987, 0.7039, 0.964], ["Mg", 0.0519, 0.5529, 0.7147], ["Sr", 0.3215, 0.0874, 0.5908], ["Sr", 0.4538, 0.69, 0.8199], ["O", 0.6273, 0.3857, 0.965], ["O", 0.0617, 0.062, 0.5785], ["O", 0.8331, 0.191, 0.5807], ["Sr", 0.6855, 0.3115, 0.8268], ["Sr", 0.5146, 0.1623, 0.9403], ["Sr", 0.9676, 0.8591, 0.6071], ["O", 0.1724, 0.8538, 0.8571], ["Sr", 0.834, 0.4876, 0.9349], ["Sr", 0.1661, 0.8059, 0.6739], ["Sr", 0.2465, 0.5463, 0.6597], ["Sr", 0.6225, 0.7244, 0.8804], ["O", 0.1173, 0.3067, 0.6433], ["Sr", 0.5371, 0.1735, 0.77], ["Sr", 0.0257, 0.2055, 0.728], ["O", 0.8775, 0.1985, 0.8532], ["O", 0.6259, 0.1012, 0.8062], ["O", 0.6186, 0.5722, 0.836], ["O", 0.6125, 0.3377, 0.5792], ["O", 0.581, 0.3271, 0.7313], ["O", 0.0661, 0.4989, 0.5802], ["O", 0.3338, 0.3782, 0.5687], ["O", 0.7249, 0.2508, 0.9166], ["Sr", 0.8601, 0.825, 0.7017], ["O", 0.9792, 0.0547, 0.9652], ["Sr", 0.5167, 0.522, 0.94], ["Sr", 0.6528, 0.1658, 0.7095], ["O", 0.1575, 0.8526, 0.5789], ["Sr", 0.6687, 0.8762, 0.7583], ["Mg", 0.7879, 0.7515, 0.8256], ["O", 0.5943, 0.0393, 0.9665], ["Sr", 0.8781, 0.1542, 0.6629], ["O", 0.9271, 0.7019, 0.9658], ["Mg", 0.1541, 0.1782, 0.9458], ["Sr", 0.1669, 0.8294, 0.9417], ["Sr", 0.8518, 0.483, 0.6649], ["Sr", 0.4691, 0.8144, 0.7042], ["Sr", 0.6063, 0.5316, 0.7889], ["O", 0.2558, 0.024, 0.7607], ["O", 0.0693, 0.5985, 0.7531], ["Sr", 0.473, 0.0851, 0.651], ["Sr", 0.6484, 0.091, 0.8803], ["Sr", 0.2271, 0.2111, 0.7859], ["O", 0.9608, 0.4124, 0.9644], ["Sr", 0.4819, 0.5114, 0.7258], ["Sr", 0.6064, 0.5495, 0.5971], ["Sr", 0.8304, 0.3976, 0.6023], ["Mg", 0.5221, 0.4545, 0.6645], ["Sr", 0.174, 0.4923, 0.9346], ["O", 0.4068, 0.618, 0.9094], ["Sr", 0.2923, 0.7464, 0.8845], ["Sr", 0.6372, 0.7827, 0.653], ["O", 0.6371, 0.7823, 0.5806], ["O", 0.0555, 0.9221, 0.9116], ["Sr", 0.2341, 0.5179, 0.7707], ["O", 0.2884, 0.1172, 0.9614], ["O", 0.6245, 0.7466, 0.9655], ["O", 0.7889, 0.4806, 0.7905], ["O", 0.2712, 0.4296, 0.8156], ["O", 0.9789, 0.82, 0.8091], ["Sr", 0.3984, 0.9612, 0.8278], ["Sr", 0.8433, 0.8344, 0.94], ["Sr", 0.0349, 0.6407, 0.801], ["O", 0.677, 0.5626, 0.6417], ["O", 0.4687, 0.984, 0.5804], ["O", 0.6879, 0.8053, 0.8012], ["Sr", 0.6588, 0.9816, 0.6043]]}, "definitions": "The barrier for holes is the channel's valence edge less the insulator's, and that for electrons is the insulator's conduction edge less the channel's. By our own rule, the glass's valence edge passes over one filled level for every 20 anions, which in oxides usually puts it 0.2 to 0.7 eV under the highest, and with nitrogen can put it further. Its conduction edge passes over up to as many empty levels that are spread over fewer than ten atoms.", "run_times": ["r²SCAN and HSE06 on the channel's crystal (4 atoms): 11 s on 16 vCPUs (Intel Xeon).", "melt, quench and vibrations of the glass with PET-MAD, 6 runs (102 atoms): 894 to 1,882 s each on 4 vCPUs (AMD EPYC, Intel Xeon).", "r²SCAN relaxation of the glass in the DFT code, 6 runs (102 atoms): 158 to 782 s each on 16 vCPUs (Intel Xeon).", "levels of the glass in the DFT code, once with HSE06 and twice with dielectric-dependent PBE0, 6 runs (102 atoms): 407 to 656 s each on 16 vCPUs (Intel Xeon).", "melt and quench of the insulator on the channel with PET-MAD, 10 runs (285 atoms): 1,253 to 2,667 s each on 16 vCPUs (AMD EPYC).", "r²SCAN relaxation of the stack in the DFT code, 10 runs (375 atoms): 675 to 1,711 s each on 16 vCPUs (Intel Xeon)."]}